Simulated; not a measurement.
{"material": "amorphous Ta₀.₈Y₀.₂O₂.₃ on monolayer WS₂", "family": "amorphous insulators on monolayer channels", "design": {"channel": "WS2", "host": "Ta", "guest": "Y", "share": 0.2, "nitrogen": 0}, "what": "one periodic stack of amorphous Ta₀.₈Y₀.₂O₂.₃ and monolayer WS₂, with two interfaces", "formula": "Ta27W12Y7H8O82S24", "method": "A stack is periodic, with one perfect trigonal prismatic sheet of 12 formula units between the two faces of a film of the insulator. The film was melted and quenched alone by the learned potential PET-MAD, with every mass set to 25 u, and four hydrogens on each face, which extra anions balance (two H₂O in an oxide). Restraints kept it within 21 Å, the anions apart, and each hydrogen on an anion near its face. That potential, with D3's dispersion, laid the sheet on the film and set the stack's height. Then r²SCAN+rVV10 relaxed its atoms for up to about eight steps at Γ, and r²SCAN at one other k-point lined up the sheet and the film's middle by the potentials at their atoms. The insulator's edges are medians over 6 cells of the glass alone, which PET-MAD quenched and r²SCAN relaxed. They are from PBE0 with 1/ε∞ of exact exchange, in one snapshot of PET-MAD's zero-point and 300 K vibrations. The sheet is cut from the 2H crystal, as r²SCAN+rVV10 relaxes that. Its edges are the free sheet's in HSE06, each moved as spin–orbit coupling moves r²SCAN's. The code is our DFT code, but for the crystal, the spin–orbit shifts and the glass's ε∞, which are VASP's.", "check_against_measurements": {"summary": "This method failed its check, against 20 barriers for holes by photoemission on MoS₂ and WS₂ of one or more layers. A change of insulator was 1.31 eV off (root mean square), where 0.5 was allowed and predicting no change gives 1.28. The values were 1.0 eV off, and the worst, one each of TiO₂ and ZnO, 2.5 eV. Three changes of channel on silica were 0.95 eV off, against 0.57. Six conduction edges by internal photoemission were from 0.4 eV too low to 1.4 eV too high. These figures are from before hydrogen was tethered to the anions in the melt. The channel's gap, which the barrier for electrons subtracts, is unchecked, as are the density, the permittivity and the bonds.", "properties": {}}, "caveats": ["The barriers rest on the dipoles of the film's faces, which the potential and the assumed amount of hydrogen set, and the standard errors leave that out. The potential feels no long-range field, and nothing keeps a film unpolarised. So a stack's barriers are for the film's middle, between faces whose own can differ by 2 eV. An insulator that is grown on a sheet may meet it quite differently, and its screening of the sheet's gap isn't included.", "A stack has a gap if r²SCAN gives it over 0.3 eV at its one k-point. The others are averaged in, and the mean is unsound if they are the majority.", "By our own rule, a cell is partly crystallised if its cations' strongest Bragg peak is over half a perfect crystal's. Glassy ones have 0.15 to 0.4 of it, and some lie between.", "The hybrid's gaps of these glasses can miss those of real films by about 2 eV either way. Silica's is 9.9 eV against a measured 8.9 (Afanas'ev and Stesmans, 2000).", "The quick quench leaves defects in some films, such as molecules of water, or silicon with under four anions."], "this_stack": {"electron_barrier_ev": 1.152, "hole_barrier_ev": 2.328, "r2scan_gap_at_one_k_point_ev": 2.478}, "mean_of_all_stacks": {"electron_barrier_ev": 1.006, "hole_barrier_ev": 2.474, "percent_with_a_gap": 100.0}, "partly_crystallised": false, "strongest_bragg_peak_of_the_cations": 0.228, "closest_pair_across_without_hydrogen": {"atoms": "S–O", "angstrom": 3.05}, "hydrogens_on_no_anion": 0, "oxygens_with_two_or_more_hydrogens": 2, "quench_ps": 14.4, "structure_from_learned_potential": {"lattice_angstrom": [[10.97, 0.0, 0.0], [-5.485, 9.5, 0.0], [0.0, 0.0, 26.143]], "sites_fractional": [["W", 0.158, 0.6601, 0.0437], ["S", 0.8252, 0.3265, 0.9841], ["S", 0.8264, 0.327, 0.1038], ["W", 0.3257, 0.994, 0.0439], ["S", 0.9914, 0.6598, 0.9841], ["S", 0.9924, 0.6597, 0.1038], ["W", 0.1593, 0.16, 0.0437], ["S", 0.8248, 0.8256, 0.9851], ["S", 0.8253, 0.8272, 0.104], ["W", 0.3249, 0.4931, 0.0437], ["S", 0.9915, 0.1594, 0.9842], ["S", 0.9916, 0.1595, 0.1026], ["W", 0.4924, 0.8274, 0.044], ["S", 0.1586, 0.4935, 0.9838], ["S", 0.1589, 0.495, 0.1027], ["W", 0.4921, 0.3266, 0.0441], ["S", 0.1585, 0.9929, 0.9844], ["S", 0.1592, 0.994, 0.1037], ["W", 0.6585, 0.6592, 0.0446], ["S", 0.3255, 0.3266, 0.9839], ["S", 0.3245, 0.3269, 0.1035], ["W", 0.8241, 0.9925, 0.0439], ["S", 0.4926, 0.6605, 0.9846], ["S", 0.4905, 0.66, 0.1038], ["W", 0.6587, 0.1603, 0.0441], ["S", 0.3253, 0.8269, 0.9843], ["S", 0.3249, 0.8269, 0.1033], ["W", 0.825, 0.493, 0.0441], ["S", 0.4921, 0.1601, 0.9842], ["S", 0.4918, 0.16, 0.1039], ["W", 0.9919, 0.8261, 0.0443], ["S", 0.6586, 0.4934, 0.9845], ["S", 0.6586, 0.4929, 0.1042], ["W", 0.9918, 0.3272, 0.0436], ["S", 0.6588, 0.9935, 0.9842], ["S", 0.6585, 0.9936, 0.1038], ["Ta", 0.1214, 0.5355, 0.5697], ["O", 0.6053, 0.9405, 0.4229], ["O", 0.4895, 0.2149, 0.294], ["Ta", 0.4687, 0.5837, 0.5264], ["Ta", 0.6879, 0.5582, 0.3751], ["O", 0.7988, 0.3883, 0.7469], ["Ta", 0.1374, 0.3731, 0.2679], ["O", 0.0386, 0.1963, 0.3007], ["O", 0.404, 0.1485, 0.462], ["O", 0.963, 0.9301, 0.7337], ["O", 0.5078, 0.1908, 0.7361], ["Ta", 0.8672, 0.3398, 0.6776], ["O", 0.1328, 0.5053, 0.497], ["O", 0.442, 0.9491, 0.869], ["O", 0.183, 0.5251, 0.3847], ["O", 0.3985, 0.6619, 0.4733], ["Y", 0.3193, 0.2911, 0.8089], ["O", 0.679, 0.8215, 0.7217], ["Ta", 0.226, 0.633, 0.4429], ["O", 0.4715, 0.3903, 0.3891], ["O", 0.0804, 0.3374, 0.2001], ["O", 0.2592, 0.1966, 0.7347], ["O", 0.1726, 0.6582, 0.7515], ["O", 0.5028, 0.9247, 0.7708], ["Ta", 0.1904, 0.5021, 0.7471], ["O", 0.3104, 0.361, 0.2691], ["O", 0.5128, 0.9092, 0.6568], ["Ta", 0.9635, 0.9658, 0.8136], ["O", 0.4394, 0.2037, 0.8449], ["Y", 0.1202, 0.8225, 0.7408], ["O", 0.4533, 0.7993, 0.2186], ["O", 0.2552, 0.4559, 0.805], ["Ta", 0.8126, 0.8938, 0.5529], ["O", 0.8143, 0.8698, 0.628], ["O", 0.869, 0.0816, 0.7941], ["O", 0.9779, 0.7571, 0.6622], ["Ta", 0.4801, 0.3482, 0.4614], ["O", 0.6002, 0.3503, 0.5187], ["O", 0.0802, 0.0309, 0.4281], ["O", 0.0058, 0.3488, 0.7324], ["O", 0.7797, 0.8724, 0.4806], ["O", 0.0015, 0.4185, 0.2992], ["O", 0.447, 0.9632, 0.5215], ["O", 0.7041, 0.3422, 0.657], ["O", 0.4711, 0.4408, 0.5755], ["Ta", 0.855, 0.1908, 0.565], ["Ta", 0.3364, 0.1549, 0.6791], ["O", 0.1216, 0.1156, 0.8386], ["O", 0.8695, 0.3471, 0.3962], ["O", 0.6743, 0.1711, 0.8241], ["O", 0.7149, 0.0024, 0.5631], ["Y", 0.3789, 0.9303, 0.6032], ["Ta", 0.9539, 0.6797, 0.5941], ["O", 0.9799, 0.1955, 0.4042], ["O", 0.6606, 0.1713, 0.4467], ["O", 0.6009, 0.4993, 0.3092], ["O", 0.2724, 0.9601, 0.6755], ["Ta", 0.4818, 0.0374, 0.3171], ["Y", 0.0675, 0.8272, 0.3988], ["O", 0.7389, 0.6057, 0.7091], ["O", 0.8565, 0.5663, 0.3454], ["Ta", 0.0512, 0.0871, 0.3585], ["O", 0.6865, 0.1264, 0.3346], ["Ta", 0.4684, 0.0898, 0.8021], ["O", 0.3315, 0.9523, 0.2681], ["O", 0.3178, 0.3503, 0.4864], ["O", 0.4626, 0.1622, 0.609], ["O", 0.3165, 0.5806, 0.5752], ["O", 0.7513, 0.2859, 0.5656], ["O", 0.1609, 0.7154, 0.2164], ["O", 0.1684, 0.7323, 0.5909], ["O", 0.2232, 0.1741, 0.6318], ["O", 0.1406, 0.7127, 0.3326], ["O", 0.2843, 0.9672, 0.7877], ["Y", 0.8211, 0.3961, 0.4805], ["O", 0.9751, 0.3599, 0.8392], ["Ta", 0.7011, 0.8281, 0.4137], ["O", 0.9406, 0.8092, 0.553], ["O", 0.4517, 0.8481, 0.316], ["O", 0.0016, 0.8204, 0.8111], ["Ta", 0.5985, 0.3542, 0.5929], ["Ta", 0.826, 0.7979, 0.6906], ["O", 0.7446, 0.1441, 0.7209], ["Ta", 0.6332, 0.409, 0.7259], ["Ta", 0.4653, 0.0124, 0.4548], ["O", 0.83, 0.894, 0.8685], ["O", 0.4068, 0.0309, 0.3787], ["Y", 0.0834, 0.2025, 0.4776], ["Ta", 0.993, 0.5119, 0.3576], ["O", 0.2628, 0.5735, 0.2721], ["Y", 0.2892, 0.3906, 0.626], ["O", 0.874, 0.2009, 0.6396], ["O", 0.96, 0.5519, 0.5416], ["O", 0.5804, 0.6641, 0.3797], ["O", 0.9983, 0.4963, 0.6377], ["Ta", 0.4201, 0.3278, 0.3163], ["O", 0.2828, 0.8293, 0.4386], ["Ta", 0.2714, 0.7525, 0.278], ["O", 0.0274, 0.9213, 0.3337], ["O", 0.6868, 0.4358, 0.4272], ["O", 0.8273, 0.7413, 0.4052], ["Ta", 0.8416, 0.2343, 0.7912], ["O", 0.6138, 0.7323, 0.5575], ["O", 0.2961, 0.5127, 0.6914], ["O", 0.249, 0.1975, 0.3512], ["O", 0.7596, 0.5504, 0.5993], ["O", 0.5394, 0.4322, 0.7777], ["O", 0.0775, 0.3459, 0.5808], ["O", 0.8118, 0.9747, 0.3682], ["O", 0.4934, 0.3665, 0.6673], ["Ta", 0.6132, 0.9497, 0.7159], ["O", 0.9047, 0.2458, 0.4946], ["Ta", 0.7775, 0.1398, 0.3962], ["O", 0.9705, 0.0806, 0.5465], ["O", 0.5757, 0.5577, 0.4767], ["O", 0.0281, 0.612, 0.4291], ["H", 0.1537, 0.7914, 0.2012], ["H", 0.423, 0.7309, 0.1912], ["H", 0.029, 0.2515, 0.1806], ["H", 0.5152, 0.782, 0.2399], ["H", 0.8274, 0.8221, 0.8903], ["H", 0.3458, 0.9019, 0.881], ["H", 0.0746, 0.3914, 0.8421], ["H", 0.4587, 0.8769, 0.8551]]}, "structure_after_r2scan": {"lattice_angstrom": [[10.97, 0.0, 0.0], [-5.485, 9.5, 0.0], [0.0, 0.0, 26.143]], "sites_fractional": [["W", 0.14, 0.627, 0.0276], ["S", 0.807, 0.2944, 0.9672], ["S", 0.8079, 0.2945, 0.0874], ["W", 0.3078, 0.9618, 0.0276], ["S", 0.974, 0.6278, 0.9675], ["S", 0.974, 0.6273, 0.0878], ["W", 0.1409, 0.1279, 0.027], ["S", 0.8079, 0.7935, 0.9684], ["S", 0.8078, 0.7944, 0.0878], ["W", 0.3074, 0.4613, 0.0271], ["S", 0.9736, 0.1273, 0.9671], ["S", 0.9748, 0.1285, 0.0873], ["W", 0.4747, 0.7947, 0.0275], ["S", 0.1406, 0.4613, 0.967], ["S", 0.141, 0.461, 0.0871], ["W", 0.4743, 0.2945, 0.0273], ["S", 0.141, 0.9608, 0.9673], ["S", 0.1414, 0.9621, 0.0875], ["W", 0.6408, 0.6273, 0.0279], ["S", 0.3078, 0.2947, 0.9668], ["S", 0.3073, 0.2947, 0.0871], ["W", 0.8077, 0.9612, 0.0276], ["S", 0.4751, 0.6284, 0.9674], ["S", 0.4735, 0.6274, 0.0876], ["W", 0.6408, 0.1279, 0.0275], ["S", 0.3063, 0.7934, 0.9682], ["S", 0.3075, 0.7943, 0.0875], ["W", 0.8075, 0.4611, 0.0275], ["S", 0.4744, 0.1281, 0.9676], ["S", 0.4745, 0.1283, 0.0877], ["W", 0.9749, 0.7944, 0.0278], ["S", 0.641, 0.4613, 0.9674], ["S", 0.6407, 0.4604, 0.0876], ["W", 0.9741, 0.2945, 0.0271], ["S", 0.6417, 0.9614, 0.9675], ["S", 0.6411, 0.9614, 0.0876], ["Ta", 0.1294, 0.5484, 0.5755], ["O", 0.6138, 0.9477, 0.4279], ["O", 0.4951, 0.2218, 0.2972], ["Ta", 0.477, 0.5931, 0.5312], ["Ta", 0.6951, 0.5654, 0.3798], ["O", 0.8004, 0.4027, 0.7531], ["Ta", 0.1447, 0.3818, 0.2704], ["O", 0.0493, 0.2111, 0.307], ["O", 0.4159, 0.1578, 0.4658], ["O", 0.9754, 0.9497, 0.7375], ["O", 0.51, 0.2012, 0.742], ["Ta", 0.8688, 0.3535, 0.684], ["O", 0.1439, 0.5201, 0.5033], ["O", 0.4503, 0.9467, 0.8698], ["O", 0.1877, 0.5289, 0.3898], ["O", 0.4074, 0.6692, 0.4775], ["Y", 0.3194, 0.296, 0.8197], ["O", 0.6914, 0.8417, 0.7288], ["Ta", 0.2341, 0.6403, 0.4475], ["O", 0.4795, 0.398, 0.3933], ["O", 0.0869, 0.341, 0.2023], ["O", 0.2598, 0.201, 0.7448], ["O", 0.1831, 0.6719, 0.7613], ["O", 0.5052, 0.9358, 0.7712], ["Ta", 0.1948, 0.5128, 0.7555], ["O", 0.317, 0.3686, 0.2734], ["O", 0.5258, 0.9268, 0.6589], ["Ta", 0.967, 0.9754, 0.8159], ["O", 0.4492, 0.2136, 0.8505], ["Y", 0.1273, 0.832, 0.7474], ["O", 0.4405, 0.8083, 0.2158], ["O", 0.2562, 0.461, 0.8127], ["Ta", 0.8216, 0.905, 0.5587], ["O", 0.8176, 0.8776, 0.6339], ["O", 0.8945, 0.1141, 0.799], ["O", 0.9822, 0.7659, 0.669], ["Ta", 0.4882, 0.3566, 0.4657], ["O", 0.6095, 0.361, 0.5234], ["O", 0.0912, 0.0393, 0.4327], ["O", 0.0094, 0.3664, 0.7381], ["O", 0.7962, 0.8896, 0.4857], ["O", 0.0091, 0.4282, 0.3028], ["O", 0.4532, 0.9733, 0.5269], ["O", 0.7029, 0.3506, 0.6635], ["O", 0.4793, 0.4504, 0.5807], ["Ta", 0.8637, 0.203, 0.5723], ["Ta", 0.3372, 0.1677, 0.6876], ["O", 0.1218, 0.115, 0.8475], ["O", 0.8774, 0.3536, 0.401], ["O", 0.6783, 0.1738, 0.83], ["O", 0.7244, 0.0143, 0.5685], ["Y", 0.3834, 0.9451, 0.6093], ["Ta", 0.9589, 0.687, 0.6013], ["O", 0.9843, 0.1992, 0.4111], ["O", 0.6719, 0.1786, 0.4523], ["O", 0.6091, 0.5069, 0.3139], ["O", 0.2774, 0.9735, 0.6821], ["Ta", 0.4883, 0.0442, 0.3207], ["Y", 0.0753, 0.8343, 0.4027], ["O", 0.7386, 0.6185, 0.7156], ["O", 0.8648, 0.5738, 0.3508], ["Ta", 0.0604, 0.0972, 0.364], ["O", 0.6942, 0.1343, 0.3383], ["Ta", 0.474, 0.0987, 0.807], ["O", 0.3324, 0.959, 0.2736], ["O", 0.3253, 0.357, 0.4913], ["O", 0.4632, 0.1758, 0.615], ["O", 0.3255, 0.5918, 0.5801], ["O", 0.7547, 0.2936, 0.5723], ["O", 0.157, 0.7226, 0.2221], ["O", 0.1748, 0.7426, 0.5981], ["O", 0.2242, 0.1903, 0.6411], ["O", 0.1484, 0.7199, 0.3378], ["O", 0.2878, 0.9727, 0.7964], ["Y", 0.8299, 0.4051, 0.4856], ["O", 0.9785, 0.3878, 0.8448], ["Ta", 0.7122, 0.8364, 0.4191], ["O", 0.947, 0.8186, 0.5601], ["O", 0.4581, 0.8559, 0.3181], ["O", 0.9962, 0.8241, 0.8141], ["Ta", 0.6046, 0.3628, 0.5973], ["Ta", 0.8329, 0.8112, 0.6969], ["O", 0.7506, 0.1609, 0.7279], ["Ta", 0.6332, 0.4217, 0.7327], ["Ta", 0.4747, 0.0197, 0.4597], ["O", 0.8027, 0.8884, 0.8589], ["O", 0.4171, 0.0379, 0.383], ["Y", 0.0894, 0.2066, 0.4841], ["Ta", 0.0012, 0.5183, 0.3622], ["O", 0.2691, 0.5816, 0.2743], ["Y", 0.3021, 0.409, 0.6337], ["O", 0.8769, 0.2129, 0.6468], ["O", 0.9675, 0.5625, 0.5473], ["O", 0.5897, 0.6726, 0.385], ["O", 0.997, 0.5104, 0.6434], ["Ta", 0.4279, 0.3359, 0.3201], ["O", 0.293, 0.8373, 0.4438], ["Ta", 0.2753, 0.7603, 0.2817], ["O", 0.0334, 0.9309, 0.3386], ["O", 0.694, 0.443, 0.432], ["O", 0.8358, 0.7488, 0.4106], ["Ta", 0.8487, 0.2532, 0.7976], ["O", 0.6234, 0.7434, 0.5612], ["O", 0.3004, 0.5251, 0.6995], ["O", 0.2574, 0.2063, 0.3558], ["O", 0.7651, 0.5586, 0.6057], ["O", 0.5402, 0.4407, 0.7855], ["O", 0.0839, 0.3611, 0.5897], ["O", 0.8192, 0.9818, 0.3727], ["O", 0.4919, 0.3784, 0.6756], ["Ta", 0.6229, 0.9667, 0.719], ["O", 0.92, 0.2633, 0.5029], ["Ta", 0.7832, 0.1462, 0.4], ["O", 0.9803, 0.0933, 0.5548], ["O", 0.5837, 0.5662, 0.4817], ["O", 0.0371, 0.6204, 0.4338], ["H", 0.1464, 0.797, 0.2072], ["H", 0.3873, 0.7629, 0.1852], ["H", 0.0249, 0.2528, 0.1858], ["H", 0.4921, 0.761, 0.2244], ["H", 0.7733, 0.7941, 0.8702], ["H", 0.3533, 0.8709, 0.868], ["H", 0.0735, 0.4113, 0.8536], ["H", 0.5081, 0.906, 0.8605]]}, "definitions": "The barrier for holes is the channel's valence edge less the insulator's, and that for electrons is the insulator's conduction edge less the channel's. By our own rule, the glass's valence edge passes over one filled level for every 20 anions, which in oxides usually puts it 0.2 to 0.7 eV under the highest, and with nitrogen can put it further. Its conduction edge passes over up to as many empty levels that are spread over fewer than ten atoms.", "run_times": ["r²SCAN and HSE06 on the channel in our DFT code, 2 runs (3 to 12 atoms): 22 to 28 s each on 16 vCPUs (AMD EPYC, Intel Xeon).", "melt, quench and vibrations of the glass with PET-MAD, 6 runs (99 atoms): 1,159 to 2,492 s each on 4 vCPUs (AMD EPYC, Intel Xeon).", "r²SCAN relaxation of the glass in our DFT code, 6 runs (99 atoms): 208 to 518 s each on 16 vCPUs (AMD EPYC, Intel Xeon).", "levels of the glass in our DFT code, once with HSE06 and twice with dielectric-dependent PBE0, 6 runs (99 atoms): 199 to 825 s each on 16 vCPUs (AMD EPYC, Intel Xeon).", "melt and quench of the film with PET-MAD, 16 runs (124 atoms): 1,203 to 2,579 s each on 4 vCPUs (AMD EPYC, Intel Xeon).", "relaxation of the sheet on the film with PET-MAD and D3, 16 runs (160 atoms): 367 to 577 s each on 4 vCPUs (AMD EPYC, Intel Xeon).", "r²SCAN+rVV10 relaxation of the stack in our DFT code, 16 runs (160 atoms): 64 to 126 s each on 16 vCPUs (AMD EPYC, Intel Xeon)."]}